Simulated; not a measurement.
{"formula": "MnTa2Se6", "space_group": "C2/m", "property": "plasma frequency and Fermi velocity", "method": {"name": "r²SCAN+rVV10", "program": "The DFT code and BoltzTraP2 26.3.1", "known_error": "In our tests on 28 metals, its plasma frequencies missed the measured ones by 13% in the median and were mostly too high, most of all in the magnets Fe and FeSn, at 1.7 and 2.6 times the measured."}, "notes": ["BoltzTraP2 interpolated the bands from 300 irreducible k-points. The sums over the Fermi surface are at 300 K, without spin–orbit coupling. The plasma frequency is Drude's, unscreened. All electrons are taken to have one mean free path λ, which isn't calculated. Correlations that make electrons heavier are left out.", "These are the figures of the magnetic order that is given, and can change much with that order.", "The remaining notes are on the crystal's structure and ground state.", "Without a U, r²SCAN+rVV10 can turn an insulating sulfide or selenide with moments into a metal, as r²SCAN did GaV₄S₈ in our tests, though most such metals had no gap in HSE06 either.", "r²SCAN+rVV10 can give a metal moments that are too large, or that the real one lacks, and can choose the wrong order."], "caution": "The crystal's structure or ground state is in some doubt; see the notes after the results.", "structure": {"cell": {"a": 13.77, "b": 3.522, "c": 8.551, "beta": 107.68}, "sites": [["Mn", "2a", 0, 0, 0], ["Ta", "4i", 0.3281, 0, 0.6508], ["Se", "4i", 0.132, 0, 0.5432], ["Se", "4i", 0.1893, 0, 0.1365], ["Se", "4i", 0.4772, 0, 0.1928]], "relaxed_in": "r²SCAN+rVV10", "starting_structure": "a calculated one from the Alexandria database"}, "values": {"plasma_frequency_eV": 2.7, "rms_fermi_velocity_1e5_m_per_s": 3.91, "resistivity_times_mean_free_path_1e-16_ohm_m2": 28.7, "lowest_plasma_frequency_eV": 1.07, "highest_plasma_frequency_eV": 3.46, "resistivity_times_mean_free_path_along_best_axis_1e-16_ohm_m2": 19.3, "resistivity_times_mean_free_path_along_worst_axis_1e-16_ohm_m2": 126, "spin_polarisation_of_current_percent": -4}, "ground_state": {"method": "r²SCAN+rVV10", "program": "dft", "energy_above_hull_meV_per_atom": 30, "magnetic_order": "ferromagnetic", "kind_of_order_is_decided_in_this_method": false}, "notes_on_the_results": {"notes": ["The plasma frequency is 3.46 eV along b, 2.97 at 26° from the normal to the ab plane and 1.07 along [10−1], with a root mean square of 2.70.", "The resistivity times λ is 19.3 × 10⁻¹⁶ Ω m² along b, 22.4 at 27° from [101] and 126 along [10−1], with a harmonic mean of 28.7.", "The mean plasma frequency is 1.87 eV for the majority spin and 1.95 eV for the minority spin, which add in squares. In these sums the two spins have 0.21 and 0.19 states per eV and atom, with root-mean-square velocities of 3.70 and 4.14 × 10⁵ m/s. With one relaxation time, the current's spin polarisation is 4%, in favour of the minority spin.", "The remaining notes are on the crystal's structure and ground state.", "The magnetic order is undecided, since the lowest states are too close to rank with confidence."]}, "run_times": {"this_property": ["r²SCAN+rVV10 single point with band energies, 3 runs (9 atoms, 648 k-points, spin-polarised): from 42 s (bands at 138 k-points) to 58 s (bands at 300 k-points) on 16 vCPUs (AMD EPYC), summing to 2.5 min.", "BoltzTraP2, band interpolation and Boltzmann transport, 2 runs (9 atoms): 4 s (11 bands, 138 irreducible k-points) and 4 s (10 bands, 300 irreducible k-points) on 4 vCPUs (AMD EPYC).", "Together these used 40 vCPU-minutes."]}}